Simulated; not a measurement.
{"material": "amorphous Ge₃₄Sb₃₀Te₃₆", "family": "selector and phase-change alloys", "design": {"base": "Ge", "second": "Te", "second_percent": 36, "third": "Sb", "third_percent": 30, "fourth": null, "fourth_percent": 0}, "nominal_atomic_percent": {"Ge": 34.0, "Sb": 30.0, "Te": 36.0}, "method": "One cell of this glass, which learned potentials quenched from the melt and DFT then relaxed. One cell's values scatter about the glass's. The melts were cooled under a load, which was chosen to bring six trial glasses near their measured densities. So fast a quench leaves more disorder than a real glass has, and the composition may really crystallise or unmix. VASP then calculated the cells in r²SCAN+rVV10 at one k-point, without spin. A cell counts as relaxed if no force is over 0.15 eV/Å. A learned potential proposes how the ions follow a strain or a field, and directions in which it slides are pinned. That can leave one cell's modulus a fifth too high. The moduli are Voigt's averages, an upper bound. Neighbours are counted within 0.4 Å of the sum of their covalent radii but not across four-membered rings, and their means are over the atoms. The mean bond length averages each kind of bond's median. The formation energy is from the elements' crystals and molecules, whose runs had their own cutoff and k-meshes, with no correction. The electrons' responses are plain r²SCAN's. The spectrum is of independent electrons on a finer mesh, with the empty bands raised by HSE06's shift. Tauc's line is fitted where α is 100,000 to 400,000 per cm. The index is at 1550 nm, from that spectrum alone. The index leaves out the defects' absorption, below the Tauc gap or under 0.25 eV in r²SCAN. A nearly gapless cell's index can be a fifth from the others'.", "check_against_measurements": {"summary": "Against measurements on chalcogenide films and glasses, this method's mean error, and its root-mean-square error in a change, were: density 3% low and 4% (32 cases, and 1 with no value); Young's modulus 14% low and 20% (32 cases); index 7% high and 11% (18 cases); dielectric constant κ 4% high and 24% (8 cases, and 2 with no value); Tauc gap 22% low and 29% (27 cases). Over amorphous materials of all sorts, they were 1% high and 2% for 50 bond lengths, and 1% high and 13% for 53 coordination numbers. Between like materials the Tauc gap did no better than predicting no change. There were too few cases to judge dielectric constant κ. No formation energy or thermal conductivity was compared.", "properties": {"density": {"bar": "met", "least_change_taken_as_resolved": "10%"}, "Young's modulus": {"bar": "missed, with an error in a change of 20%, against a bar of 13% and 44% for predicting no change", "least_change_taken_as_resolved": "22%"}, "refractive index": {"bar": "missed, with an error in a change of 11%, against a bar of 3.5% and 22% for predicting no change", "least_change_taken_as_resolved": "13%"}, "mean bond length": {"bar": "missed, with an error in a change of 2.7% among films, against a bar of 2% and 22% for predicting no change", "least_change_taken_as_resolved": "4%"}, "mean coordination number": {"bar": "missed, with an error in a change of 13% (15% among films), against a bar of 10% and 69% for predicting no change", "least_change_taken_as_resolved": "17%"}}, "failed": {"Tauc gap, between like materials": "an error in a change of 29%, against a bar of 9% and 24% for predicting no change"}}, "atoms_in_the_cell": {"Ge": 34, "Sb": 30, "Te": 36}, "density_g_per_cm3": 5.655, "youngs_modulus_gpa": 28.639, "mean_coordination": 3.02, "mean_bond_length_angstrom": 2.735, "formation_energy_ev_per_atom": 0.094, "refractive_index": 5.328, "tauc_gap_ev": 0.471, "bulk_modulus_gpa": 22.097, "shear_modulus_gpa": 11.152, "electronic_dielectric_constant": 21.255, "hse06_gap_between_levels_at_gamma_ev": 0.632, "failures": [], "structure_from_the_learned_potential": {"cubic_cell_side_angstrom": 14.479, "positions_angstrom": {"Ge": [[4.042, 1.753, 10.698], [3.077, 4.458, 13.027], [5.836, 12.183, 7.635], [6.919, 11.081, 13.489], [11.201, 0.515, 7.341], [2.47, 11.665, 0.258], [3.833, 2.999, 1.855], [4.434, 5.565, 11.283], [8.485, 2.129, 4.289], [3.326, 3.909, 9.746], [13.086, 9.316, 4.006], [7.985, 2.882, 6.549], [1.798, 8.098, 7.97], [5.712, 10.984, 9.858], [4.652, 14.363, 7.517], [4.624, 9.639, 2.508], [4.712, 10.409, 0.136], [2.104, 10.415, 10.459], [7.597, 10.127, 11.232], [0.403, 1.617, 12.541], [12.097, 12.88, 2.858], [2.511, 8.206, 2.974], [0.968, 5.18, 12.034], [12.64, 1.92, 3.851], [0.044, 7.356, 12.63], [14.402, 14.19, 3.175], [6.498, 5.247, 3.421], [13.982, 3.747, 13.22], [0.796, 11.925, 2.213], [11.291, 5.828, 2.627], [6.051, 1.961, 7.816], [6.578, 4.335, 11.128], [4.411, 3.744, 7.602], [5.044, 3.219, 3.924]], "Sb": [[4.362, 12.516, 11.555], [2.973, 14.116, 9.566], [6.709, 1.775, 10.392], [9.383, 10.689, 5.719], [4.504, 10.408, 6.19], [6.942, 13.571, 12.533], [2.863, 5.327, 1.073], [7.035, 8.623, 3.067], [11.267, 11.698, 11.981], [14.198, 3.79, 1.372], [12.877, 10.502, 8.12], [0.115, 5.601, 4.94], [0.16, 1.608, 9.914], [2.98, 1.773, 13.132], [0.491, 13.785, 5.817], [6.576, 0.056, 0.911], [1.563, 1.478, 1.606], [10.796, 6.938, 6.79], [10.96, 8.067, 11.345], [5.476, 6.197, 7.509], [9.264, 10.673, 0.304], [8.175, 7.393, 12.035], [2.885, 3.169, 5.516], [11.498, 3.98, 12.298], [11.15, 14.359, 13.077], [3.192, 0.292, 5.292], [8.879, 12.418, 10.57], [0.742, 4.45, 9.496], [4.058, 8.256, 13.16], [13.832, 14.3, 14.149]], "Te": [[10.293, 7.923, 4.135], [11.882, 1.706, 10.551], [10.002, 2.854, 8.088], [14.429, 8.753, 10.436], [11.761, 5.706, 10.046], [8.17, 12.987, 6.826], [10.087, 13.766, 1.195], [2.896, 7.025, 5.436], [13.658, 1.663, 6.637], [11.835, 2.263, 1.171], [8.725, 7.863, 0.402], [7.649, 5.412, 5.847], [9.975, 9.347, 8.313], [1.444, 10.833, 7.819], [11.791, 4.376, 4.848], [12.994, 10.757, 1.427], [13.606, 7.698, 6.646], [6.897, 8.94, 5.942], [8.371, 4.557, 12.967], [12.172, 7.276, 13.805], [3.792, 13.82, 1.151], [5.811, 2.634, 0.122], [4.213, 8.802, 9.517], [13.913, 7.039, 2.589], [10.449, 0.45, 4.637], [0.94, 12.378, 12.709], [8.627, 3.935, 2.441], [12.862, 12.751, 9.858], [8.13, 11.294, 2.827], [5.328, 6.623, 0.659], [1.263, 10.283, 4.227], [4.606, 11.941, 3.846], [6.245, 0.818, 3.967], [1.522, 8.653, 14.355], [12.165, 11.867, 5.638], [7.742, 5.829, 9.295]]}}, "structure_relaxed_by_dft": {"cubic_cell_side_angstrom": 14.654, "positions_angstrom": {"Ge": [[4.055, 1.84, 10.885], [3.154, 4.623, 13.222], [5.905, 12.277, 7.759], [6.902, 11.291, 13.638], [11.339, 0.291, 7.288], [2.271, 11.64, 0.095], [3.975, 3.072, 1.965], [4.569, 5.722, 11.452], [8.58, 2.117, 4.378], [3.443, 4.046, 9.93], [13.273, 9.552, 3.993], [8.09, 2.759, 6.704], [1.89, 8.212, 8.004], [5.736, 11.167, 10.016], [4.744, 14.501, 7.611], [4.558, 9.874, 2.546], [4.684, 10.575, 0.119], [2.14, 10.47, 10.595], [7.654, 10.333, 11.397], [0.532, 1.75, 12.742], [12.15, 13.083, 2.817], [2.488, 8.372, 3.012], [0.99, 5.289, 12.236], [12.813, 1.922, 3.886], [0.004, 7.488, 12.71], [14.589, 14.378, 3.225], [6.632, 5.323, 3.622], [14.115, 3.85, 13.38], [0.722, 12.106, 2.138], [11.236, 5.582, 2.757], [6.117, 1.919, 7.992], [6.653, 4.361, 11.343], [4.536, 3.762, 7.775], [5.186, 3.258, 4.05]], "Sb": [[4.357, 12.763, 11.673], [3.049, 14.354, 9.677], [6.734, 1.763, 10.613], [9.419, 10.649, 5.711], [4.654, 10.429, 6.284], [6.895, 13.806, 12.74], [2.943, 5.4, 1.137], [6.984, 8.771, 2.865], [11.445, 11.998, 12.101], [14.509, 3.901, 1.361], [12.962, 10.55, 8.198], [0.17, 5.598, 4.982], [0.262, 1.72, 10.119], [3.089, 1.909, 13.363], [0.565, 13.888, 5.851], [6.523, 0.116, 1.063], [1.844, 1.312, 1.734], [11.048, 6.957, 6.746], [11.003, 8.185, 11.444], [5.699, 6.166, 7.691], [9.302, 11.01, 0.247], [8.211, 7.561, 12.174], [3.021, 3.21, 5.652], [11.601, 4.17, 12.436], [11.437, 0.039, 13.222], [3.222, 0.331, 5.409], [8.891, 12.712, 10.894], [0.841, 4.548, 9.673], [4.032, 8.368, 13.321], [14.145, 14.514, 14.257]], "Te": [[10.396, 7.893, 4.161], [12.139, 1.918, 10.683], [10.157, 2.579, 8.238], [14.615, 8.861, 10.49], [11.823, 5.824, 10.116], [8.291, 12.968, 6.931], [10.191, 14.068, 1.084], [2.915, 7.128, 5.441], [13.781, 1.515, 6.765], [11.986, 2.61, 1.299], [8.812, 8.156, 0.327], [7.856, 5.339, 6.024], [10.137, 9.279, 8.29], [1.434, 10.942, 7.984], [11.965, 4.311, 5.05], [13.089, 10.966, 1.343], [13.857, 7.834, 6.507], [6.993, 8.918, 5.829], [8.393, 4.739, 13.264], [12.262, 7.442, 13.905], [3.708, 13.845, 1.167], [5.982, 2.68, 0.257], [4.306, 8.94, 9.65], [14.078, 6.645, 2.435], [10.58, 0.445, 4.583], [0.745, 12.484, 12.712], [8.753, 3.992, 2.562], [12.744, 12.95, 9.751], [8.232, 11.437, 2.842], [5.394, 6.785, 0.642], [1.252, 10.52, 4.199], [4.652, 12.086, 4.026], [6.334, 0.773, 4.007], [1.46, 8.722, 14.547], [12.363, 11.761, 5.583], [7.917, 5.74, 9.473]]}}, "run_times": ["melt and quench on a learned NEP in LAMMPS, and an anneal on PET-MAD-S 1.6, 6 runs (100 atoms): 895 to 1,491 s each on 4 vCPUs (AMD EPYC).", "r²SCAN+rVV10 relaxation in VASP, 6 runs (100 atoms): 461 to 1,887 s each on 16 vCPUs (AMD EPYC, Intel Xeon).", "r²SCAN response to a field in VASP, 2 runs (100 atoms): 1,739 to 1,795 s each on 16 vCPUs (AMD EPYC, Intel Xeon).", "r²SCAN+rVV10 force constants in VASP, 2 runs (100 atoms): 313 to 466 s each on 16 vCPUs (AMD EPYC).", "r²SCAN+rVV10 elastic constants in VASP, 6 runs (100 atoms): 513 to 1,128 s each on 16 vCPUs (AMD EPYC, Intel Xeon).", "HSE06 levels in VASP, 4 runs (100 atoms): 131 to 188 s each on 16 vCPUs (AMD EPYC).", "r²SCAN optical spectrum in VASP, 4 runs (100 atoms): 454 to 783 s each on 16 vCPUs (AMD EPYC, Intel Xeon).", "r²SCAN response to a field in VASP, with no result, 2 runs: 91 to 4,175 s each on 16 vCPUs (AMD EPYC).", "r²SCAN response to a field in VASP, with no result as it stopped with an error: 5,153 s on 16 vCPUs (Intel Xeon)."]}